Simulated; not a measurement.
{"formula": "Ba3V4O13", "space_group": "C2/c", "property": "core-level binding energy in X-ray photoemission", "of": {"line": "V 2p3/2"}, "method": {"name": "HSE06 without the valence electrons' spin–orbit coupling, with a core electron taken out of one atom in a supercell of 40 atoms, and the valence electrons relaxed (ΔSCF)", "program": "dft", "known_error": "In our tests without moments, this calculation in HSE06 put 15 measured lines of elements past Ti too low by 0.4 to 2.8 eV, so only differences between one element's crystals should be set against measurements."}, "notes": ["The hole leaves the supercell charged. The DFT code adds 0.70 eV for its periodic images, with the electrons' permittivity of 3.2 to 3.4 that it gives in r²SCAN.", "Counted from the valence band's top, an energy tells as much of that top as of the atom's charge, and a spectrum that is counted from the Fermi level would lie higher.", "The sites of V are numbered as the structure lists them, and a value without a site is the mean over its atoms.", "The energies are the calculation's own, with no measured line to set their scale. In the supercell, the DFT code's search for a lower state of the electrons was off. Satellites, vibrations and surfaces are left out.", "The remaining notes are on the crystal's structure and ground state.", "In our tests on thirteen oxides of pentavalent V, the gap in r²SCAN was from 13% narrower than the measured one to 30% wider, and more often wider."], "values": {"binding_energy_from_the_valence_band_top_eV": 513.96, "binding_energy_from_the_valence_band_top_by_site_eV": {"V1": 513.73, "V2": 514.19}, "counted_from": "the valence band's top"}, "structure": {"cell": {"a": 15.964, "b": 8.874, "c": 10.247, "beta": 111.58}, "sites": [["Ba", "4e", 0, 0.0998, 0.25], ["Ba", "8f", 0.2029, 0.1713, 0.6899], ["V", "8f", 0.0904, 0.1931, -0.0018], ["V", "8f", 0.1108, 0.4767, 0.3647], ["O", "4e", 0, 0.4227, 0.25], ["O", "8f", 0.0198, 0.1584, 0.5459], ["O", "8f", 0.1105, 0.3937, -0.0062], ["O", "8f", 0.1298, 0.0963, 0.8914], ["O", "8f", 0.1438, 0.138, 0.1659], ["O", "8f", 0.1619, 0.3184, 0.4356], ["O", "8f", 0.1669, 0.4516, 0.7729]], "relaxed_in": "r²SCAN", "starting_structure": "a measured one from the Crystallography Open Database"}, "ground_state": {"method": "r²SCAN", "program": "dft", "energy_above_hull_meV_per_atom": 2, "magnetic_order": "none"}, "notes_on_the_results": {"notes": ["The same calculation in plain r²SCAN gives a mean of 517.11 eV. Part of that difference is the core's own, and alike in all of the element's crystals."]}, "run_times": {"this_property": ["HSE06 single point (40 atoms, 9 k-points): 8.3 min on 16 vCPUs (Intel Xeon).", "r²SCAN DFPT permittivity and Born charges with their ground state (40 atoms, 18 k-points): 6.0 min on 16 vCPUs (AMD EPYC).", "pydefect, image-charge correction: 3 s on 4 vCPUs (AMD EPYC).", "HSE06 ΔSCF core-level binding energy from a ground state and a spin-polarised core-hole run, 2 runs (40 atoms, 9 k-points): 26 to 28 min each on 16 vCPUs (Intel Xeon).", "r²SCAN single point (40 atoms, 9 k-points): 25 s on 4 vCPUs (Intel Xeon).", "r²SCAN ΔSCF core-level binding energy from a ground state and a spin-polarised core-hole run, 2 runs (40 atoms, 9 k-points): 77 s to 2.6 min each on 16 vCPUs (Intel Xeon).", "Together these used 19 vCPU-hours."]}}